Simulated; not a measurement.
{"formula": "MgIn2SnAs4", "space_group": "I-42m", "property": "point defect", "of": {"defect": "Mg on In's site"}, "method": {"name": "r²SCAN+rVV10 supercell at one k-point, searched from several starting structures in PBEsol, corrected for its size, and set against HSE06's band edges", "program": "VASP 6.6.1, with our DFT code for the band edges and the permittivity, and pydefect 0.10.1 for the correction", "known_error": "This sort of defect wasn't checked systematically, but donors' levels deeper than 0.1 eV were 0.4 eV from measured ones on average, and anion vacancies' 0.6 eV; formation energies were 0.5 eV off for Schottky and Frenkel pairs, nearly all in halides, and a like calculation of neutral oxygen vacancies was 0.8 eV off."}, "notes": ["Charges from +1 to −1 were calculated, in a supercell of 48 atoms whose images lie 11.3 Å apart. There, at one mean-value k-point, away from Γ, VASP relaxed nine defect structures with PBEsol, and then, with r²SCAN+rVV10, the best at each charge that the defect held. A relaxation stops, often at its first step in the second functional, once it is predicted to gain under 4 meV more in the first or 8 meV in the second, and that gain is counted. One that runs out of steps may have up to 50 meV left. The size correction (after Kumagai and Oba) uses a static permittivity of 13.5 to 13.7 by axis.", "Only the nearest neighbours are listed, so longer bonds may be left out."], "caution": "Some of these results are doubtful; see the notes after them.", "structure": {"cell": {"a": 6.075, "c": 12.02}, "sites": [["Mg", "2a", 0, 0, 0], ["In", "4d", 0, 0.5, 0.25], ["Sn", "2b", 0, 0, 0.5], ["As", "8i", 0.2493, 0.2493, 0.1229]], "relaxed_in": "r²SCAN+rVV10", "starting_structure": "a calculated one, made by putting other elements into a structure from the Materials Project or the Crystallography Open Database and relaxing it with the learned potential PET-OMat"}, "values": {"host_band_gap_eV": 0.92, "stable_charges": [0, -1], "transition_levels": [{"charges": "0/-1", "above_valence_band_eV": 0.03, "below_conduction_band_eV": 0.89, "kind": "shallow acceptor"}], "formation_energy_with_fermi_level_at_valence_band_top_eV": {"0": 0.96, "-1": 0.99}, "formation_energy_with_fermi_level_in_mid_gap_eV": 0.54, "growth_for_these_energies": {"favours_the_defect": "most", "chemical_potentials_from_elements_at_0_K_eV": {"Mg": -1.26, "In": -0.66}, "in_equilibrium_with": ["solid MgSnAs₂ from the Materials Project", "solid Mg₃As₂ from the Materials Project", "solid MgAs₄ from the Materials Project"]}, "opposite_growth": {"chemical_potentials_from_elements_at_0_K_eV": {"Mg": -1.25, "In": -0.54}, "in_equilibrium_with": ["solid InAs from the Materials Project", "solid SnAs from the Materials Project"], "adds_to_formation_energy_eV": 0.11}}, "ground_state": {"method": "r²SCAN+rVV10", "program": "our DFT code", "energy_above_hull_meV_per_atom": 0, "magnetic_order": "none"}, "notes_on_the_results": {"notes": ["Aligned by the mean electrostatic potential, HSE06's valence-band top lies 0.16 eV below r²SCAN+rVV10's, and its conduction-band bottom 0.13 eV above r²SCAN+rVV10's, whose gap is 0.63 eV with the supercell's settings. These values leave out spin–orbit coupling, which narrows the ground state's gap by 0.10 eV. Unless it is said below, a deep level stays put while those edges move, so its depth changes by that edge's shift.", "The level (0/−1) is shallow: no deeper state of its hole was found by a search that began in PBEsol, and a hydrogen-like model with a calculated band mass of 0.39 free-electron masses binds it by roughly 0.029 eV.", "At a charge of −1, it has 4 As at 2.58 Å, where In had 4 As at 2.64 Å.", "With the Fermi level at the valence-band top, the formation energy is 1.91 eV at a charge of +1. By these runs that charge is never stable, and in a larger cell the defect may not keep it.", "The remaining notes are on the crystal's structure and ground state.", "At its size, the gap in r²SCAN+rVV10 is typically 20 to 40% too narrow, by our tests, and can be under half the real one."]}, "run_times": {"this_property": ["Our DFT code, r²SCAN single point, 2 runs (8 atoms): 7 s (75 k-points) and 7 s (200 k-points) on 4 vCPUs.", "Our DFT code, r²SCAN single point with band energies, 3 runs (8 atoms): from 8 s (5×5×5 k-mesh, bands at 3 k-points) to 20 s (5×5×5 k-mesh, bands at 70 k-points) on 4 vCPUs, summing to 36 s.", "Our DFT code, HSE06 single point (8 atoms, 75 k-points): 20 s on 16 vCPUs (AMD EPYC).", "Our DFT code, r²SCAN DFPT Γ-point phonons, permittivity and Born charges with their ground state (8 atoms, 200 k-points, further k-points of its own for the field's response): 6 s on one H100 GPU.", "pydefect, finite-size charge corrections, 8 runs: 2 s each on 4 vCPUs (AMD EPYC), summing to 16 s.", "Its runs, timed or not, include those on the perfect crystal, and any on an element, but not those behind its hull of competing phases."]}}